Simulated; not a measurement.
{"formula": "FrNa2Bi", "space_group": "Pmmn", "property": "refractive index and optical absorption", "method": {"name": "r²SCAN+rVV10 by independent particles, moved to HSE06's gap, without excitons, local fields, phonons or spin–orbit coupling", "program": "dft", "known_error": "In our test on PbTe, whose gap spin–orbit coupling nearly closes, this method falsely made it a solar cell of 28% efficiency."}, "notes": ["If p, d or f levels of Bi form a band edge, spin–orbit coupling mixes them, which can shrink the spread between polarisations.", "The remaining notes are on the crystal's structure and ground state.", "Nearly all the compounds of Fr from which the hull is built are copies of like elements' compounds, so a missing competing phase is likelier than usual.", "Without spin–orbit coupling, the gap in r²SCAN+rVV10 of a compound of Pb, Bi or Po can be far wider than the real one, as it is in PbTe and Bi₂Te₃.", "With spin–orbit coupling a gap in r²SCAN+rVV10 is usually too narrow, so it needn't be nearer the real one than the gap without."], "caution": "Some of these results are doubtful; see the notes after them.", "structure": {"origin_choice": 2, "cell": {"a": 5.469, "b": 7.757, "c": 7.706}, "sites": [["Fr", "2a", 0.25, 0.25, 0.0924], ["Na", "4e", 0.25, 0.0395, 0.6065], ["Bi", "2b", 0.25, 0.75, 0.3086]], "relaxed_in": "r²SCAN+rVV10", "starting_structure": "a guess, made by putting other elements into another crystal's structure, with its cell estimated from like compounds, by learned potentials and a fit to DFT's volumes"}, "values": {"refractive_index_at_long_wavelengths": 3.09, "electronic_permittivity": 9.54, "refractive_index_at_589_nm": 3.69, "refractive_index_at_589_nm_by_polarisation": {"along a": 4.03, "along b": 3.6, "along c": 3.44}, "birefringence_at_long_wavelengths": 0.281, "birefringence_at_589_nm": 0.591, "abbe_number": null, "onset_of_direct_absorption_at_1_per_μm_eV": 0.51, "onset_above_band_gap_eV": 0.31, "onset_of_direct_absorption_at_10_per_μm_eV": 1.71, "direct_absorption_at_589_nm_per_μm": 21, "efficiency_of_an_ideal_solar_cell_0.5_μm_thick_by_direct_absorption_percent": 1.3}, "ground_state": {"method": "r²SCAN+rVV10", "program": "dft", "energy_above_hull_meV_per_atom": 0, "magnetic_order": "none"}, "notes_on_the_results": {"notes": ["Spin–orbit coupling takes much of HSE06's gap, so this spectrum, which lacks it, may be far from the real one.", "Every transition is moved up by 0.05 eV, which makes the least direct gap 0.24 eV, as in HSE06. The band gap in HSE06 is 0.20 eV, and without phonons nothing is absorbed between the two.", "The transition across r²SCAN+rVV10's least direct gap, at Γ, is allowed: its Kane energy 2|p|²/m is 1.58 eV, as a mean over polarisations (4.7 along a, 0.00 along b and 0.00 along c).", "Some polarisation reaches 1 per μm at 0.28 eV, and at 0.62 eV all of them do, a spread of 0.34 eV. By axis, it is first reached at 0.28 eV along a, 0.62 eV along b and 0.53 eV along c.", "Up to 7 eV, the mean ε₂, smoothed by 0.1 eV, has a peak of 13 at 2.5 eV.", "Light of 589 nm lies above the direct gap, so the index there is the real part of a complex one, which we haven't tested and which can change fast with the wavelength. The mean index doesn't rise from 656 nm to 486, where it is 3.34 and 3.05, so it has no Abbe number.", "Sunlight (AM1.5G) offers 69.0 mA/cm² above the band gap of 0.20 eV, of which a film 500 nm thick on a mirror, with no reflection at its front, absorbs 65.7. With only the radiative loss of a perfect absorber with that gap, a film's efficiency would be 1.3%.", "Spin–orbit coupling, which is left out, leaves little or no band gap, and may move the onsets too. A solar cell's efficiency could be far from this one.", "The onsets share the error of HSE06's gap. In our tests on 27 semiconductors to which it gave under 1 eV, HSE06 missed the measured gap by 0.2 eV on average.", "The remaining notes are on the crystal's structure and ground state.", "Spin–orbit coupling takes the ground state's density of states at the Fermi level from 0.00 to 0.09 per eV per atom."]}, "run_times": {"this_property": ["HSE06 single point with band energies, 3 runs (8 atoms, 54 k-points): from 22 s to 23 s (both of those: bands at 5 k-points) on 32 vCPUs (AMD EPYC), summing to 68 s.", "r²SCAN+rVV10 single point with independent-particle optics, 2 runs (8 atoms, 120 k-points): 23 s (1 k-point for the optics, 12 empty bands) and 9.5 min (55 empty bands, k·p interpolation between the k-points) on 4 vCPUs (AMD EPYC).", "Together these used 76 vCPU-minutes."]}}